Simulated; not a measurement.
{"formula": "SrCd2ZnF8", "space_group": "P-1", "property": "refractive index and optical absorption", "method": {"name": "r²SCAN by independent particles, moved to HSE06's gap, without excitons, local fields, phonons or spin–orbit coupling", "program": "dft", "known_error": "In our tests on 54 crystals with direct gaps over 1.2 eV, it missed the refractive index measured below the gap by 3% on average, while Abbe numbers were about a quarter too high, and absorption near the edge was often only half the measured."}, "notes": ["The onsets rest on HSE06's gap, which is too narrow in such halides, and leave out excitons, which lower a real edge and so take back part of that error. In our tests on five, that gap lay from 1.5 eV under the measured edge of absorption to 0.3 above it.", "The remaining notes are on the crystal's structure and ground state.", "The gap of a halide in r²SCAN is typically 25 to 35% too narrow, by our tests."], "values": {"refractive_index_at_long_wavelengths": 1.54, "electronic_permittivity": 2.38, "refractive_index_at_589_nm": 1.55, "birefringence_at_long_wavelengths": 0.007, "birefringence_at_589_nm": 0.007, "abbe_number": 75, "onset_of_direct_absorption_at_1_per_μm_eV": 6.5, "onset_above_band_gap_eV": 0.69, "onset_of_direct_absorption_at_10_per_μm_eV": 7.03, "direct_absorption_at_589_nm_per_μm": 0, "efficiency_of_an_ideal_solar_cell_0.5_μm_thick_by_direct_absorption_percent": 0.0}, "structure": {"cell": {"a": 3.87, "b": 5.448, "c": 7.646, "alpha": 86.55, "beta": 89.79, "gamma": 87.78}, "sites": [["Sr", "1a", 0, 0, 0], ["Cd", "2i", 0.4958, 0.4823, 0.2643], ["Zn", "1b", 0, 0, 0.5], ["F", "2i", 0.0178, 0.3065, 0.7493], ["F", "2i", 0.0235, 0.1969, 0.2844], ["F", "2i", 0.463, 0.7666, 0.4823], ["F", "2i", 0.4945, 0.2647, 0.0199]], "relaxed_in": "r²SCAN", "starting_structure": "a calculated one from the Alexandria database"}, "ground_state": {"method": "r²SCAN", "program": "dft", "energy_above_hull_meV_per_atom": 65, "magnetic_order": "none"}, "notes_on_the_results": {"notes": ["Every transition is moved up by 1.54 eV, which makes the least direct gap 5.99 eV, as in HSE06. The band gap in HSE06 is 5.81 eV, and without phonons nothing is absorbed between the two.", "The transition across r²SCAN's least direct gap, at Γ, is forbidden or nearly so: its Kane energy 2|p|²/m is under 0.01 eV. The first transition at that point whose mean Kane energy is 1 eV or more lies 0.70 eV higher.", "Direct absorption that is under 1 per μm, but can still matter in a thick piece, begins at the least direct gap of 5.99 eV.", "Some polarisation reaches 1 per μm at 6.42 eV, and at 6.68 eV all of them do, a spread of 0.26 eV. The first polarisation lies at 6° from a and the last at 14° from c, 87° apart.", "Up to 13 eV, the mean ε₂, smoothed by 0.1 eV, has a peak of 1.2 at 9.7 eV."]}, "run_times": {"this_property": ["HSE06 single point with band energies (12 atoms, 32 k-points, bands at 5 k-points): 13 s on 16 vCPUs (Intel Xeon).", "r²SCAN single point with independent-particle optics (12 atoms, 105 k-points, 100 bands, k·p interpolation between the k-points): 71 s on 4 vCPUs (Intel Xeon).", "r²SCAN single point with independent-particle optics (12 atoms, 105 k-points, 1 k-point for the optics, 26 empty bands): 29 s on 4 vCPUs (Intel Xeon).", "Together these used 10 vCPU-minutes."]}}